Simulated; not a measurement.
{"formula": "MgIn2F8", "space_group": "C2/m", "property": "elastic stiffness", "method": {"name": "r²SCAN, from the stresses under strains of about 1% with the atoms relaxed, at 0 K", "program": "dft", "known_error": "In our tests of r²SCAN on semiconductors and insulators without moments, the bulk modulus was typically 6% from the measured one (167 crystals), and the shear modulus 4%, mostly too high (57)."}, "notes": ["The constants are the independent ones, in Voigt's notation, with x along a and y in the plane of a and b.", "The first three moduli are a polycrystal's, as Hill's means of Reuss's and Voigt's bounds, and they give the sound speeds and the Debye temperature. The hydrostatic bulk modulus is a single crystal's, in the limit of zero pressure. The minimum conductivity is Cahill's estimate of what vibrations alone would carry in the same solid fully disordered, at high temperature, and isn't the crystal's.", "An elastically stable crystal can still have unstable vibrations.", "The remaining notes are on the crystal's structure and ground state.", "The gap of a halide in r²SCAN is typically 25 to 35% too narrow, by our tests."], "caution": "Some of these results are doubtful; see the notes after them.", "values": {"bulk_modulus_GPa": 81.9, "shear_modulus_GPa": 42.8, "young_modulus_GPa": 109, "poisson_ratio": 0.28, "elastically_stable": true, "elastic_constants_GPa": {"C11": 240, "C12": 48.8, "C13": 78.9, "C22": 202, "C23": 36.7, "C33": 78.0, "C44": 32.1, "C55": 74.0, "C66": 33.8, "C15": -51.9, "C25": 19.4, "C35": -5.2, "C46": 12.2}, "density_g_per_cm3": 4.96, "hydrostatic_bulk_modulus_GPa": 69.6, "bulk_modulus_bounds_GPa": [69.6, 94.2], "shear_modulus_bounds_GPa": [34.0, 51.6], "universal_anisotropy_index": 2.9, "bulk_over_shear_modulus": 1.91, "young_moduli_along_x_y_z_GPa": [127, 173, 48.5], "linear_compressibilities_along_x_y_z_per_TPa": [-0.34, 2.92, 11.8], "longitudinal_sound_speed_km_per_s": 5.29, "transverse_sound_speed_km_per_s": 2.94, "mean_sound_speed_km_per_s": 3.27, "debye_temperature_K": 421, "minimum_lattice_thermal_conductivity_W_per_m_K": 1.2}, "structure": {"cell": {"a": 8.786, "b": 6.647, "c": 4.844, "beta": 106.1}, "sites": [["Mg", "2a", 0, 0, 0], ["In", "4i", 0.3212, 0, 0.5779], ["F", "4i", 0.1472, 0, 0.7768], ["F", "4i", 0.4294, 0, 0.2357], ["F", "8j", 0.1439, 0.1943, 0.2746]], "relaxed_in": "r²SCAN", "starting_structure": "a calculated one from the Alexandria database"}, "ground_state": {"method": "r²SCAN", "program": "dft", "energy_above_hull_meV_per_atom": 22, "magnetic_order": "none"}, "notes_on_the_results": {"notes": ["The crystal is so anisotropic that its polycrystal's moduli are only a rough guide."]}, "run_times": {"this_property": ["r²SCAN relaxation in a fixed cell for the elastic constants, 9 runs (11 atoms, 147 k-points): from 7 s (3 steps) to 13 s (4 steps) on 16 vCPUs (AMD EPYC), summing to 96 s."]}}